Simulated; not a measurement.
{"series": "On amorphous Al₂O₃ with 7.2 F per nm², one Al atom takes one HCOO after another", "what_changes": "their number", "about": "These values are gathered from the members' own records, and the series may have further members that aren't given here. A pair of members is compared in the methods that have both. The methods disagree on it if two put it in opposite orders, each by more than any stated margin, and it's otherwise too close to tell if one is within that margin. Signs are counted likewise. A percentage is null where the mean size is within the margin. Agreement between methods doesn't show that they're right.", "quantities": [{"quantity": "the energy to take up the last ligand from its acid, in eV", "methods_and_checks": ["A model of a step in thermal atomic layer etching. Materials and reagents are varied systematically, so this pair needn't be a known or workable etch. Each value is the energy of its equation's right side less the left, so a large positive one is a very unfavourable step. What isn't in square brackets is a gas. Each gas is the one written molecule, though some would condense or form dimers, as those of Al and Ga do strongly. Plane-wave PAW DFT, with no zero-point terms. Learned potentials proposed the structures, r²SCAN+rVV10 converged them, and any other method is a single point on those. RPBE has no dispersion term, so can put a state that dispersion binds, as it does a large adsorbed molecule, far too high. This sort missed our check against the temperatures at which chlorosilanes and TiCl₄ begin to etch fluoride powders, which tests only an order. Over 17 cases, the energy of an atom's whole removal from one flat face in r²SCAN+rVV10 put 28 of 38 like pairs (74%) in the measured order, where the mark was 75% and chance gives 50%. Those cases rest on seven slabs, and no other ligand or sort of surface was tested. With two or more ligands on the atom, one search alone can miss a far lower form. "], "members": [{"member": "1", "note": "[surface] + HCOOH → [Al with 1 HCOO] + HF. With 1 HCOO, the Al atom has moved 2.7 Å from its site. The whole face can rebuild to a lower form. Its own record lists a doubt.", "r²SCAN+rVV10": -0.59, "HSE06-D3(BJ)": -0.55, "rev-vdW-DF2": -0.6, "RPBE": -0.41, "ωB97M-V": -0.71}, {"member": "2", "note": "[Al with 1 HCOO] + HCOOH → [Al with 2 HCOO] + HF. With 1 HCOO, the Al atom has moved 2.7 Å from its site. With 2 HCOO, the Al atom has moved 2.9 Å from its site. The whole face can rebuild to a lower form. Its own record lists a doubt.", "r²SCAN+rVV10": -0.17, "HSE06-D3(BJ)": -0.12, "rev-vdW-DF2": -0.08, "RPBE": 0.34, "ωB97M-V": -0.2}, {"member": "3", "note": "[Al with 2 HCOO] + HCOOH → [Al with 3 HCOO] + HF. With 2 HCOO, the Al atom has moved 2.9 Å from its site. With 3 HCOO, the Al atom has moved 3.0 Å from its site. The whole face can rebuild to a lower form. Its own record lists a doubt.", "r²SCAN+rVV10": 0.13, "HSE06-D3(BJ)": 0.13, "rev-vdW-DF2": 0.32, "ωB97M-V": 0.06}]}, {"quantity": "the energy for the atom to leave with its ligands, in eV", "methods_and_checks": ["A model of a step in thermal atomic layer etching. Materials and reagents are varied systematically, so this pair needn't be a known or workable etch. Each value is the energy of its equation's right side less the left, so a large positive one is a very unfavourable step. What isn't in square brackets is a gas. Each gas is the one written molecule, though some would condense or form dimers, as those of Al and Ga do strongly. Plane-wave PAW DFT, with no zero-point terms. Learned potentials proposed the structures, r²SCAN+rVV10 converged them, and any other method is a single point on those. RPBE has no dispersion term, so can put a state that dispersion binds, as it does a large adsorbed molecule, far too high. This sort missed our check against the temperatures at which chlorosilanes and TiCl₄ begin to etch fluoride powders, which tests only an order. Over 17 cases, the energy of an atom's whole removal from one flat face in r²SCAN+rVV10 put 28 of 38 like pairs (74%) in the measured order, where the mark was 75% and chance gives 50%. Those cases rest on seven slabs, and no other ligand or sort of surface was tested. With two or more ligands on the atom, one search alone can miss a far lower form. "], "members": [{"member": "1", "note": "[Al with 1 HCOO] → [vacancy] + AlF₂(HCOO). With 1 HCOO, the Al atom has moved 2.7 Å from its site. The whole face can rebuild to a lower form. Its own record lists a doubt.", "r²SCAN+rVV10": 3.56, "HSE06-D3(BJ)": 3.42, "rev-vdW-DF2": 3.1, "RPBE": 1.99, "ωB97M-V": 3.53}, {"member": "2", "note": "[Al with 2 HCOO] → [vacancy] + AlF(HCOO)₂. With 2 HCOO, the Al atom has moved 2.9 Å from its site. The whole face can rebuild to a lower form. Its own record lists a doubt.", "r²SCAN+rVV10": 3.85, "HSE06-D3(BJ)": 3.67, "rev-vdW-DF2": 3.36, "RPBE": 1.93, "ωB97M-V": 3.85}, {"member": "3", "note": "[Al with 3 HCOO] → [vacancy] + Al(HCOO)₃. With 3 HCOO, the Al atom has moved 3.0 Å from its site. The whole face can rebuild to a lower form. Its own record lists a doubt.", "r²SCAN+rVV10": 3.74, "HSE06-D3(BJ)": 3.6, "rev-vdW-DF2": 3.13, "ωB97M-V": 3.81}]}, {"quantity": "the energy of the whole removal from this site, in eV", "methods_and_checks": ["A model of a step in thermal atomic layer etching. Materials and reagents are varied systematically, so this pair needn't be a known or workable etch. Each value is the energy of its equation's right side less the left, so a large positive one is a very unfavourable step. What isn't in square brackets is a gas. Each gas is the one written molecule, though some would condense or form dimers, as those of Al and Ga do strongly. Plane-wave PAW DFT, with no zero-point terms. Learned potentials proposed the structures, r²SCAN+rVV10 converged them, and any other method is a single point on those. RPBE has no dispersion term, so can put a state that dispersion binds, as it does a large adsorbed molecule, far too high. This sort missed our check against the temperatures at which chlorosilanes and TiCl₄ begin to etch fluoride powders, which tests only an order. Over 17 cases, the energy of an atom's whole removal from one flat face in r²SCAN+rVV10 put 28 of 38 like pairs (74%) in the measured order, where the mark was 75% and chance gives 50%. Those cases rest on seven slabs, and no other ligand or sort of surface was tested. With two or more ligands on the atom, one search alone can miss a far lower form. "], "members": [{"member": "1", "note": "[surface] + HCOOH → [vacancy] + AlF₂(HCOO) + HF. The whole face can rebuild to a lower form. Its own record lists a doubt.", "r²SCAN+rVV10": 2.97, "HSE06-D3(BJ)": 2.87, "rev-vdW-DF2": 2.5, "RPBE": 1.58, "ωB97M-V": 2.82}, {"member": "2", "note": "[surface] + 2 HCOOH → [vacancy] + AlF(HCOO)₂ + 2 HF. The whole face can rebuild to a lower form. Its own record lists a doubt.", "r²SCAN+rVV10": 3.09, "HSE06-D3(BJ)": 3.0, "rev-vdW-DF2": 2.68, "RPBE": 1.86, "ωB97M-V": 2.94}, {"member": "3", "note": "[surface] + 3 HCOOH → [vacancy] + Al(HCOO)₃ + 3 HF. The whole face can rebuild to a lower form. Its own record lists a doubt.", "r²SCAN+rVV10": 3.11, "HSE06-D3(BJ)": 3.06, "rev-vdW-DF2": 2.78, "RPBE": 2.13, "ωB97M-V": 2.97}], "agreement": {"margin": 0.03, "all methods but RPBE": {"on_each_member's_sign": {"agree": 3, "disagree": 0}, "on_each_pair's_order": {"agree": 2, "disagree": 0, "too_close_to_tell": 1}}, "all methods": {"on_each_member's_sign": {"agree": 3, "disagree": 0}, "on_each_pair's_order": {"agree": 2, "disagree": 0, "too_close_to_tell": 1}}, "HSE06-D3(BJ) against r²SCAN+rVV10": {"on_each_member's_sign": {"agree": 3, "disagree": 0}, "on_each_pair's_order": {"agree": 2, "disagree": 0, "too_close_to_tell": 1}, "mean_difference": -0.08, "mean_absolute_difference_as_percent_of_the_mean_size": 2.6, "mean_absolute_difference_in_changes_between_members_as_percent_of_their_mean_size": 35.7}, "rev-vdW-DF2 against r²SCAN+rVV10": {"on_each_member's_sign": {"agree": 3, "disagree": 0}, "on_each_pair's_order": {"agree": 2, "disagree": 0, "too_close_to_tell": 1}, "mean_difference": -0.403, "mean_absolute_difference_as_percent_of_the_mean_size": 13.2, "mean_absolute_difference_in_changes_between_members_as_percent_of_their_mean_size": 100.0}, "ωB97M-V against r²SCAN+rVV10": {"on_each_member's_sign": {"agree": 3, "disagree": 0}, "on_each_pair's_order": {"agree": 2, "disagree": 0, "too_close_to_tell": 1}, "mean_difference": -0.147, "mean_absolute_difference_as_percent_of_the_mean_size": 4.8, "mean_absolute_difference_in_changes_between_members_as_percent_of_their_mean_size": 7.1}, "RPBE against r²SCAN+rVV10": {"on_each_member's_sign": {"agree": 3, "disagree": 0}, "on_each_pair's_order": {"agree": 2, "disagree": 0, "too_close_to_tell": 1}, "mean_difference": -1.2, "mean_absolute_difference_as_percent_of_the_mean_size": 39.3, "mean_absolute_difference_in_changes_between_members_as_percent_of_their_mean_size": 292.9}}}]}